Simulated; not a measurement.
{"series": "On α-cristobalite SiO₂(101) with 4.9 F per nm², BL₃ hands one L to one Si atom, and leaves with one of the surface's halogen atoms", "what_changes": "the ligand L", "about": "These values are gathered from the members' own records, and the series may have further members that aren't given here. A pair of members is compared in the methods that have both. The methods disagree on it if two put it in opposite orders, each by more than any stated margin, and it's otherwise too close to tell if one is within that margin. Signs are counted likewise. A percentage is null where the mean size is within the margin. Agreement between methods doesn't show that they're right.", "quantities": [{"quantity": "the barrier from the lowest earlier minimum on the surface to the saddle, in eV", "methods_and_checks": ["A model of a step in thermal atomic layer etching. Materials and reagents are varied systematically, so this pair needn't be a known or workable etch. A star marks what is bound to the surface. Each gas is the one written molecule, though some would condense or form dimers, as those of Al and Ga do strongly. Plane-wave PAW DFT on slabs in the DFT code, with no zero-point terms. A learned potential proposed the structures, r²SCAN+rVV10 converged them, and any other method is a single point on those. This sort missed our check against the temperatures at which chlorosilanes begin to exchange Cl for F on fluoride powders, which tests only an order. Over 14 cases, the path's highest point over the free reagent in r²SCAN+rVV10 put 16 of 22 like pairs (73%) in the measured order, where the mark was 75% and chance gives 50%. No other reagent or sort of surface was tested. Si(CH₃)₄, which doesn't react, lay above SiCl₄ on 5 of the 5 fluorides that have both values, where the mark was 5 of 6. No single step's measured barrier was found. RPBE has no dispersion term, so can put a state that dispersion binds, as it does a large adsorbed molecule, far too high. The methods' agreement is therefore also counted without it. A value “on a cluster” is a hybrid's on the slab, corrected to the named method on a cluster that is cut from it, and so isn't independent of that hybrid's. A search with twice the effort and another seed led DFT to a highest saddle or a product over 0.1 eV lower in 8 of 28 repeated cases (by up to 1.19 eV), and to another sort of outcome in 3. On bare oxides alone, it found a lower one in 4 of 7. "], "members": [{"member": "Br", "note": "F* + BBr₃ → Br* + BFBr₂. B goes to a terminal F of the same Si atom.", "r²SCAN+rVV10": 1.43, "CCSD(T) on a cluster": 1.59, "HSE06-D3(BJ)": 1.41, "rev-vdW-DF2": 1.36, "RPBE": 1.54, "ωB97M-V": 1.42}, {"member": "CH₃", "note": "F* + B(CH₃)₃ → CH₃* + BF(CH₃)₂. B goes to a terminal F of the same Si atom.", "r²SCAN+rVV10": 1.82, "CCSD(T) on a cluster": 1.99, "HSE06-D3(BJ)": 1.84, "rev-vdW-DF2": 1.76, "RPBE": 2.04, "ωB97M-V": 1.84}, {"member": "Cl", "note": "F* + BCl₃ → Cl* + BFCl₂. B goes to a terminal F of the same Si atom.", "r²SCAN+rVV10": 1.44, "CCSD(T) on a cluster": 1.59, "HSE06-D3(BJ)": 1.44, "rev-vdW-DF2": 1.38, "RPBE": 1.54, "ωB97M-V": 1.43}, {"member": "I", "note": "F* + BI₃ → I* + BFI₂. B goes to a terminal F of the same Si atom.", "r²SCAN+rVV10": 1.47, "CCSD(T) on a cluster": 1.66, "HSE06-D3(BJ)": 1.44, "rev-vdW-DF2": 1.39, "RPBE": 1.68, "ωB97M-V": 1.44}, {"member": "OCH₃", "note": "F* + B(OCH₃)₃ → OCH₃* + BF(OCH₃)₂. B goes to a terminal F of the same Si atom.", "r²SCAN+rVV10": 0.77, "CCSD(T) on a cluster": 0.85, "HSE06-D3(BJ)": 0.85, "rev-vdW-DF2": 0.83, "RPBE": 1.17, "ωB97M-V": 0.75}], "agreement": {"margin": 0.03, "all methods but CCSD(T) on a cluster and RPBE": {"on_each_member's_sign": {"agree": 5, "disagree": 0}, "on_each_pair's_order": {"agree": 7, "disagree": 0, "too_close_to_tell": 3}}, "all methods": {"on_each_member's_sign": {"agree": 5, "disagree": 0}, "on_each_pair's_order": {"agree": 7, "disagree": 0, "too_close_to_tell": 3}}, "HSE06-D3(BJ) against r²SCAN+rVV10": {"on_each_member's_sign": {"agree": 5, "disagree": 0}, "on_each_pair's_order": {"agree": 7, "disagree": 0, "too_close_to_tell": 3}, "mean_difference": 0.01, "mean_absolute_difference_as_percent_of_the_mean_size": 2.2, "mean_absolute_difference_in_changes_between_members_as_percent_of_their_mean_size": 12.1}, "rev-vdW-DF2 against r²SCAN+rVV10": {"on_each_member's_sign": {"agree": 5, "disagree": 0}, "on_each_pair's_order": {"agree": 7, "disagree": 0, "too_close_to_tell": 3}, "mean_difference": -0.042, "mean_absolute_difference_as_percent_of_the_mean_size": 4.8, "mean_absolute_difference_in_changes_between_members_as_percent_of_their_mean_size": 13.6}, "ωB97M-V against r²SCAN+rVV10": {"on_each_member's_sign": {"agree": 5, "disagree": 0}, "on_each_pair's_order": {"agree": 7, "disagree": 0, "too_close_to_tell": 3}, "mean_difference": -0.01, "mean_absolute_difference_as_percent_of_the_mean_size": 1.3, "mean_absolute_difference_in_changes_between_members_as_percent_of_their_mean_size": 5.1}, "CCSD(T) on a cluster against r²SCAN+rVV10": {"on_each_member's_sign": {"agree": 5, "disagree": 0}, "on_each_pair's_order": {"agree": 8, "disagree": 0, "too_close_to_tell": 2}, "mean_difference": 0.15, "mean_absolute_difference_as_percent_of_the_mean_size": 10.8, "mean_absolute_difference_in_changes_between_members_as_percent_of_their_mean_size": 11.2}, "RPBE against r²SCAN+rVV10": {"on_each_member's_sign": {"agree": 5, "disagree": 0}, "on_each_pair's_order": {"agree": 8, "disagree": 0, "too_close_to_tell": 2}, "mean_difference": 0.208, "mean_absolute_difference_as_percent_of_the_mean_size": 15.0, "mean_absolute_difference_in_changes_between_members_as_percent_of_their_mean_size": 33.2}}}, {"quantity": "the largest rise on the whole way from the reactants to the products, any desorption included, in eV", "methods_and_checks": ["A model of a step in thermal atomic layer etching. Materials and reagents are varied systematically, so this pair needn't be a known or workable etch. A star marks what is bound to the surface. Each gas is the one written molecule, though some would condense or form dimers, as those of Al and Ga do strongly. Plane-wave PAW DFT on slabs in the DFT code, with no zero-point terms. A learned potential proposed the structures, r²SCAN+rVV10 converged them, and any other method is a single point on those. This sort missed our check against the temperatures at which chlorosilanes begin to exchange Cl for F on fluoride powders, which tests only an order. Over 14 cases, the path's highest point over the free reagent in r²SCAN+rVV10 put 16 of 22 like pairs (73%) in the measured order, where the mark was 75% and chance gives 50%. No other reagent or sort of surface was tested. Si(CH₃)₄, which doesn't react, lay above SiCl₄ on 5 of the 5 fluorides that have both values, where the mark was 5 of 6. No single step's measured barrier was found. RPBE has no dispersion term, so can put a state that dispersion binds, as it does a large adsorbed molecule, far too high. The methods' agreement is therefore also counted without it. A value “on a cluster” is a hybrid's on the slab, corrected to the named method on a cluster that is cut from it, and so isn't independent of that hybrid's. A search with twice the effort and another seed led DFT to a highest saddle or a product over 0.1 eV lower in 8 of 28 repeated cases (by up to 1.19 eV), and to another sort of outcome in 3. On bare oxides alone, it found a lower one in 4 of 7. "], "members": [{"member": "Br", "note": "F* + BBr₃ → Br* + BFBr₂. B goes to a terminal F of the same Si atom.", "r²SCAN+rVV10": 1.43, "CCSD(T) on a cluster": 1.59, "HSE06-D3(BJ)": 1.41, "rev-vdW-DF2": 1.36, "RPBE": 1.81, "ωB97M-V": 1.42}, {"member": "CH₃", "note": "F* + B(CH₃)₃ → CH₃* + BF(CH₃)₂. B goes to a terminal F of the same Si atom.", "r²SCAN+rVV10": 1.82, "CCSD(T) on a cluster": 1.99, "HSE06-D3(BJ)": 1.84, "rev-vdW-DF2": 1.76, "RPBE": 2.28, "ωB97M-V": 1.84}, {"member": "Cl", "note": "F* + BCl₃ → Cl* + BFCl₂. B goes to a terminal F of the same Si atom.", "r²SCAN+rVV10": 1.44, "CCSD(T) on a cluster": 1.59, "HSE06-D3(BJ)": 1.44, "rev-vdW-DF2": 1.38, "RPBE": 1.77, "ωB97M-V": 1.43}, {"member": "I", "note": "F* + BI₃ → I* + BFI₂. B goes to a terminal F of the same Si atom.", "r²SCAN+rVV10": 1.47, "CCSD(T) on a cluster": 1.66, "HSE06-D3(BJ)": 1.44, "rev-vdW-DF2": 1.39, "RPBE": 1.95, "ωB97M-V": 1.44}, {"member": "OCH₃", "note": "F* + B(OCH₃)₃ → OCH₃* + BF(OCH₃)₂. B goes to a terminal F of the same Si atom.", "r²SCAN+rVV10": 0.77, "CCSD(T) on a cluster": 0.85, "HSE06-D3(BJ)": 0.85, "rev-vdW-DF2": 0.83, "RPBE": 1.63, "ωB97M-V": 0.75}], "agreement": {"margin": 0.03, "all methods but CCSD(T) on a cluster and RPBE": {"on_each_member's_sign": {"agree": 5, "disagree": 0}, "on_each_pair's_order": {"agree": 7, "disagree": 0, "too_close_to_tell": 3}}, "all methods": {"on_each_member's_sign": {"agree": 5, "disagree": 0}, "on_each_pair's_order": {"agree": 7, "disagree": 0, "too_close_to_tell": 3}}, "HSE06-D3(BJ) against r²SCAN+rVV10": {"on_each_member's_sign": {"agree": 5, "disagree": 0}, "on_each_pair's_order": {"agree": 7, "disagree": 0, "too_close_to_tell": 3}, "mean_difference": 0.01, "mean_absolute_difference_as_percent_of_the_mean_size": 2.2, "mean_absolute_difference_in_changes_between_members_as_percent_of_their_mean_size": 12.1}, "rev-vdW-DF2 against r²SCAN+rVV10": {"on_each_member's_sign": {"agree": 5, "disagree": 0}, "on_each_pair's_order": {"agree": 7, "disagree": 0, "too_close_to_tell": 3}, "mean_difference": -0.042, "mean_absolute_difference_as_percent_of_the_mean_size": 4.8, "mean_absolute_difference_in_changes_between_members_as_percent_of_their_mean_size": 13.6}, "ωB97M-V against r²SCAN+rVV10": {"on_each_member's_sign": {"agree": 5, "disagree": 0}, "on_each_pair's_order": {"agree": 7, "disagree": 0, "too_close_to_tell": 3}, "mean_difference": -0.01, "mean_absolute_difference_as_percent_of_the_mean_size": 1.3, "mean_absolute_difference_in_changes_between_members_as_percent_of_their_mean_size": 5.1}, "CCSD(T) on a cluster against r²SCAN+rVV10": {"on_each_member's_sign": {"agree": 5, "disagree": 0}, "on_each_pair's_order": {"agree": 8, "disagree": 0, "too_close_to_tell": 2}, "mean_difference": 0.15, "mean_absolute_difference_as_percent_of_the_mean_size": 10.8, "mean_absolute_difference_in_changes_between_members_as_percent_of_their_mean_size": 11.2}, "RPBE against r²SCAN+rVV10": {"on_each_member's_sign": {"agree": 5, "disagree": 0}, "on_each_pair's_order": {"agree": 8, "disagree": 0, "too_close_to_tell": 2}, "mean_difference": 0.502, "mean_absolute_difference_as_percent_of_the_mean_size": 36.2, "mean_absolute_difference_in_changes_between_members_as_percent_of_their_mean_size": 54.2}}}, {"quantity": "the saddle's energy from the gas, in eV", "methods_and_checks": ["A model of a step in thermal atomic layer etching. Materials and reagents are varied systematically, so this pair needn't be a known or workable etch. A star marks what is bound to the surface. Each gas is the one written molecule, though some would condense or form dimers, as those of Al and Ga do strongly. Plane-wave PAW DFT on slabs in the DFT code, with no zero-point terms. A learned potential proposed the structures, r²SCAN+rVV10 converged them, and any other method is a single point on those. This sort missed our check against the temperatures at which chlorosilanes begin to exchange Cl for F on fluoride powders, which tests only an order. Over 14 cases, the path's highest point over the free reagent in r²SCAN+rVV10 put 16 of 22 like pairs (73%) in the measured order, where the mark was 75% and chance gives 50%. No other reagent or sort of surface was tested. Si(CH₃)₄, which doesn't react, lay above SiCl₄ on 5 of the 5 fluorides that have both values, where the mark was 5 of 6. No single step's measured barrier was found. RPBE has no dispersion term, so can put a state that dispersion binds, as it does a large adsorbed molecule, far too high. The methods' agreement is therefore also counted without it. A value “on a cluster” is a hybrid's on the slab, corrected to the named method on a cluster that is cut from it, and so isn't independent of that hybrid's. A search with twice the effort and another seed led DFT to a highest saddle or a product over 0.1 eV lower in 8 of 28 repeated cases (by up to 1.19 eV), and to another sort of outcome in 3. On bare oxides alone, it found a lower one in 4 of 7. "], "members": [{"member": "Br", "note": "F* + BBr₃ → Br* + BFBr₂. B goes to a terminal F of the same Si atom.", "r²SCAN+rVV10": 1.05, "CCSD(T) on a cluster": 1.21, "HSE06-D3(BJ)": 0.98, "rev-vdW-DF2": 1.07, "RPBE": 1.81, "ωB97M-V": 1.02}, {"member": "CH₃", "note": "F* + B(CH₃)₃ → CH₃* + BF(CH₃)₂. B goes to a terminal F of the same Si atom.", "r²SCAN+rVV10": 1.5, "CCSD(T) on a cluster": 1.67, "HSE06-D3(BJ)": 1.52, "rev-vdW-DF2": 1.5, "RPBE": 2.28, "ωB97M-V": 1.51}, {"member": "Cl", "note": "F* + BCl₃ → Cl* + BFCl₂. B goes to a terminal F of the same Si atom.", "r²SCAN+rVV10": 1.1, "CCSD(T) on a cluster": 1.25, "HSE06-D3(BJ)": 1.08, "rev-vdW-DF2": 1.11, "RPBE": 1.77, "ωB97M-V": 1.08}, {"member": "I", "note": "F* + BI₃ → I* + BFI₂. B goes to a terminal F of the same Si atom.", "r²SCAN+rVV10": 1.05, "CCSD(T) on a cluster": 1.23, "HSE06-D3(BJ)": 0.9, "rev-vdW-DF2": 1.06, "RPBE": 1.95, "ωB97M-V": 0.98}, {"member": "OCH₃", "note": "F* + B(OCH₃)₃ → OCH₃* + BF(OCH₃)₂. B goes to a terminal F of the same Si atom.", "r²SCAN+rVV10": 0.35, "CCSD(T) on a cluster": 0.44, "HSE06-D3(BJ)": 0.47, "rev-vdW-DF2": 0.52, "RPBE": 1.63, "ωB97M-V": 0.33}], "agreement": {"margin": 0.03, "all methods but CCSD(T) on a cluster and RPBE": {"on_each_member's_sign": {"agree": 5, "disagree": 0}, "on_each_pair's_order": {"agree": 9, "disagree": 0, "too_close_to_tell": 1}}, "all methods": {"on_each_member's_sign": {"agree": 5, "disagree": 0}, "on_each_pair's_order": {"agree": 7, "disagree": 3}}, "HSE06-D3(BJ) against r²SCAN+rVV10": {"on_each_member's_sign": {"agree": 5, "disagree": 0}, "on_each_pair's_order": {"agree": 9, "disagree": 0, "too_close_to_tell": 1}, "mean_difference": -0.02, "mean_absolute_difference_as_percent_of_the_mean_size": 7.5, "mean_absolute_difference_in_changes_between_members_as_percent_of_their_mean_size": 26.8}, "rev-vdW-DF2 against r²SCAN+rVV10": {"on_each_member's_sign": {"agree": 5, "disagree": 0}, "on_each_pair's_order": {"agree": 9, "disagree": 0, "too_close_to_tell": 1}, "mean_difference": 0.042, "mean_absolute_difference_as_percent_of_the_mean_size": 4.2, "mean_absolute_difference_in_changes_between_members_as_percent_of_their_mean_size": 14.9}, "ωB97M-V against r²SCAN+rVV10": {"on_each_member's_sign": {"agree": 5, "disagree": 0}, "on_each_pair's_order": {"agree": 9, "disagree": 0, "too_close_to_tell": 1}, "mean_difference": -0.026, "mean_absolute_difference_as_percent_of_the_mean_size": 3.0, "mean_absolute_difference_in_changes_between_members_as_percent_of_their_mean_size": 7.2}, "CCSD(T) on a cluster against r²SCAN+rVV10": {"on_each_member's_sign": {"agree": 5, "disagree": 0}, "on_each_pair's_order": {"agree": 8, "disagree": 0, "too_close_to_tell": 2}, "mean_difference": 0.15, "mean_absolute_difference_as_percent_of_the_mean_size": 14.9, "mean_absolute_difference_in_changes_between_members_as_percent_of_their_mean_size": 8.5}, "RPBE against r²SCAN+rVV10": {"on_each_member's_sign": {"agree": 5, "disagree": 0}, "on_each_pair's_order": {"agree": 7, "disagree": 2, "too_close_to_tell": 1}, "mean_difference": 0.878, "mean_absolute_difference_as_percent_of_the_mean_size": 86.9, "mean_absolute_difference_in_changes_between_members_as_percent_of_their_mean_size": 57.9}}}, {"quantity": "the adsorption energy, in eV", "methods_and_checks": ["A model of a step in thermal atomic layer etching. Materials and reagents are varied systematically, so this pair needn't be a known or workable etch. A star marks what is bound to the surface. Each gas is the one written molecule, though some would condense or form dimers, as those of Al and Ga do strongly. Plane-wave PAW DFT on slabs in the DFT code, with no zero-point terms. A learned potential proposed the structures, r²SCAN+rVV10 converged them, and any other method is a single point on those. This sort missed our check against the temperatures at which chlorosilanes begin to exchange Cl for F on fluoride powders, which tests only an order. Over 14 cases, the path's highest point over the free reagent in r²SCAN+rVV10 put 16 of 22 like pairs (73%) in the measured order, where the mark was 75% and chance gives 50%. No other reagent or sort of surface was tested. Si(CH₃)₄, which doesn't react, lay above SiCl₄ on 5 of the 5 fluorides that have both values, where the mark was 5 of 6. No single step's measured barrier was found. RPBE has no dispersion term, so can put a state that dispersion binds, as it does a large adsorbed molecule, far too high. The methods' agreement is therefore also counted without it. A value “on a cluster” is a hybrid's on the slab, corrected to the named method on a cluster that is cut from it, and so isn't independent of that hybrid's. A search with twice the effort and another seed led DFT to a highest saddle or a product over 0.1 eV lower in 8 of 28 repeated cases (by up to 1.19 eV), and to another sort of outcome in 3. On bare oxides alone, it found a lower one in 4 of 7. "], "members": [{"member": "Br", "note": "F* + BBr₃ → Br* + BFBr₂.", "r²SCAN+rVV10": -0.38, "CCSD(T) on a cluster": -0.39, "HSE06-D3(BJ)": -0.44, "rev-vdW-DF2": -0.29, "RPBE": 0.27, "ωB97M-V": -0.4}, {"member": "CH₃", "note": "F* + B(CH₃)₃ → CH₃* + BF(CH₃)₂.", "r²SCAN+rVV10": -0.32, "CCSD(T) on a cluster": -0.32, "HSE06-D3(BJ)": -0.32, "rev-vdW-DF2": -0.26, "RPBE": 0.24, "ωB97M-V": -0.33}, {"member": "Cl", "note": "F* + BCl₃ → Cl* + BFCl₂.", "r²SCAN+rVV10": -0.34, "CCSD(T) on a cluster": -0.33, "HSE06-D3(BJ)": -0.36, "rev-vdW-DF2": -0.27, "RPBE": 0.23, "ωB97M-V": -0.35}, {"member": "I", "note": "F* + BI₃ → I* + BFI₂.", "r²SCAN+rVV10": -0.42, "CCSD(T) on a cluster": -0.43, "HSE06-D3(BJ)": -0.54, "rev-vdW-DF2": -0.33, "RPBE": 0.28, "ωB97M-V": -0.46}, {"member": "OCH₃", "note": "F* + B(OCH₃)₃ → OCH₃* + BF(OCH₃)₂.", "r²SCAN+rVV10": -0.42, "CCSD(T) on a cluster": -0.41, "HSE06-D3(BJ)": -0.38, "rev-vdW-DF2": -0.32, "RPBE": 0.46, "ωB97M-V": -0.42}], "agreement": {"margin": 0.03, "all methods but CCSD(T) on a cluster and RPBE": {"on_each_member's_sign": {"agree": 5, "disagree": 0}, "on_each_pair's_order": {"agree": 4, "disagree": 1, "too_close_to_tell": 5}}, "all methods": {"on_each_member's_sign": {"agree": 0, "disagree": 5}, "on_each_pair's_order": {"agree": 0, "disagree": 6, "too_close_to_tell": 4}}, "HSE06-D3(BJ) against r²SCAN+rVV10": {"on_each_member's_sign": {"agree": 5, "disagree": 0}, "on_each_pair's_order": {"agree": 6, "disagree": 1, "too_close_to_tell": 3}, "mean_difference": -0.032, "mean_absolute_difference_as_percent_of_the_mean_size": 12.8, "mean_absolute_difference_in_changes_between_members_as_percent_of_their_mean_size": 135.7}, "rev-vdW-DF2 against r²SCAN+rVV10": {"on_each_member's_sign": {"agree": 5, "disagree": 0}, "on_each_pair's_order": {"agree": 5, "disagree": 0, "too_close_to_tell": 5}, "mean_difference": 0.082, "mean_absolute_difference_as_percent_of_the_mean_size": 21.8, "mean_absolute_difference_in_changes_between_members_as_percent_of_their_mean_size": 35.7}, "ωB97M-V against r²SCAN+rVV10": {"on_each_member's_sign": {"agree": 5, "disagree": 0}, "on_each_pair's_order": {"agree": 7, "disagree": 0, "too_close_to_tell": 3}, "mean_difference": -0.016, "mean_absolute_difference_as_percent_of_the_mean_size": 4.3, "mean_absolute_difference_in_changes_between_members_as_percent_of_their_mean_size": 32.1}, "CCSD(T) on a cluster against r²SCAN+rVV10": {"on_each_member's_sign": {"agree": 5, "disagree": 0}, "on_each_pair's_order": {"agree": 7, "disagree": 0, "too_close_to_tell": 3}, "mean_difference": 0.0, "mean_absolute_difference_as_percent_of_the_mean_size": 2.1, "mean_absolute_difference_in_changes_between_members_as_percent_of_their_mean_size": 21.4}, "RPBE against r²SCAN+rVV10": {"on_each_member's_sign": {"agree": 0, "disagree": 5}, "on_each_pair's_order": {"agree": 0, "disagree": 6, "too_close_to_tell": 4}, "mean_difference": 0.672, "mean_absolute_difference_as_percent_of_the_mean_size": 178.7, "mean_absolute_difference_in_changes_between_members_as_percent_of_their_mean_size": 275.0}}}, {"quantity": "the reaction energy, in eV", "methods_and_checks": ["A model of a step in thermal atomic layer etching. Materials and reagents are varied systematically, so this pair needn't be a known or workable etch. A star marks what is bound to the surface. Each gas is the one written molecule, though some would condense or form dimers, as those of Al and Ga do strongly. Plane-wave PAW DFT on slabs in the DFT code, with no zero-point terms. A learned potential proposed the structures, r²SCAN+rVV10 converged them, and any other method is a single point on those. This sort missed our check against the temperatures at which chlorosilanes begin to exchange Cl for F on fluoride powders, which tests only an order. Over 14 cases, the path's highest point over the free reagent in r²SCAN+rVV10 put 16 of 22 like pairs (73%) in the measured order, where the mark was 75% and chance gives 50%. No other reagent or sort of surface was tested. Si(CH₃)₄, which doesn't react, lay above SiCl₄ on 5 of the 5 fluorides that have both values, where the mark was 5 of 6. No single step's measured barrier was found. RPBE has no dispersion term, so can put a state that dispersion binds, as it does a large adsorbed molecule, far too high. The methods' agreement is therefore also counted without it. A value “on a cluster” is a hybrid's on the slab, corrected to the named method on a cluster that is cut from it, and so isn't independent of that hybrid's. A search with twice the effort and another seed led DFT to a highest saddle or a product over 0.1 eV lower in 8 of 28 repeated cases (by up to 1.19 eV), and to another sort of outcome in 3. On bare oxides alone, it found a lower one in 4 of 7. "], "members": [{"member": "Br", "note": "F* + BBr₃ → Br* + BFBr₂.", "r²SCAN+rVV10": -0.08, "CCSD(T) on a cluster": -0.03, "HSE06-D3(BJ)": -0.16, "rev-vdW-DF2": -0.09, "RPBE": -0.01, "ωB97M-V": -0.14}, {"member": "CH₃", "note": "F* + B(CH₃)₃ → CH₃* + BF(CH₃)₂.", "r²SCAN+rVV10": -0.22, "CCSD(T) on a cluster": -0.19, "HSE06-D3(BJ)": -0.28, "rev-vdW-DF2": -0.29, "RPBE": -0.22, "ωB97M-V": -0.26}, {"member": "Cl", "note": "F* + BCl₃ → Cl* + BFCl₂.", "r²SCAN+rVV10": -0.07, "CCSD(T) on a cluster": -0.04, "HSE06-D3(BJ)": -0.12, "rev-vdW-DF2": -0.07, "RPBE": -0.02, "ωB97M-V": -0.11}, {"member": "I", "note": "F* + BI₃ → I* + BFI₂.", "r²SCAN+rVV10": -0.03, "CCSD(T) on a cluster": 0.08, "HSE06-D3(BJ)": -0.13, "rev-vdW-DF2": -0.05, "RPBE": 0.05, "ωB97M-V": -0.11}, {"member": "OCH₃", "note": "F* + B(OCH₃)₃ → OCH₃* + BF(OCH₃)₂.", "r²SCAN+rVV10": 0.11, "CCSD(T) on a cluster": 0.11, "HSE06-D3(BJ)": 0.06, "rev-vdW-DF2": 0.1, "RPBE": 0.19, "ωB97M-V": 0.08}], "agreement": {"margin": 0.03, "all methods but CCSD(T) on a cluster and RPBE": {"on_each_member's_sign": {"agree": 4, "disagree": 0, "too_close_to_tell": 1}, "on_each_pair's_order": {"agree": 7, "disagree": 0, "too_close_to_tell": 3}}, "all methods": {"on_each_member's_sign": {"agree": 2, "disagree": 1, "too_close_to_tell": 2}, "on_each_pair's_order": {"agree": 6, "disagree": 0, "too_close_to_tell": 4}}, "HSE06-D3(BJ) against r²SCAN+rVV10": {"on_each_member's_sign": {"agree": 4, "disagree": 0, "too_close_to_tell": 1}, "on_each_pair's_order": {"agree": 7, "disagree": 0, "too_close_to_tell": 3}, "mean_difference": -0.068, "mean_absolute_difference_as_percent_of_the_mean_size": 66.7, "mean_absolute_difference_in_changes_between_members_as_percent_of_their_mean_size": 18.3}, "rev-vdW-DF2 against r²SCAN+rVV10": {"on_each_member's_sign": {"agree": 4, "disagree": 0, "too_close_to_tell": 1}, "on_each_pair's_order": {"agree": 8, "disagree": 0, "too_close_to_tell": 2}, "mean_difference": -0.022, "mean_absolute_difference_as_percent_of_the_mean_size": 21.6, "mean_absolute_difference_in_changes_between_members_as_percent_of_their_mean_size": 21.1}, "ωB97M-V against r²SCAN+rVV10": {"on_each_member's_sign": {"agree": 4, "disagree": 0, "too_close_to_tell": 1}, "on_each_pair's_order": {"agree": 7, "disagree": 0, "too_close_to_tell": 3}, "mean_difference": -0.05, "mean_absolute_difference_as_percent_of_the_mean_size": 49.0, "mean_absolute_difference_in_changes_between_members_as_percent_of_their_mean_size": 16.9}, "CCSD(T) on a cluster against r²SCAN+rVV10": {"on_each_member's_sign": {"agree": 3, "disagree": 0, "too_close_to_tell": 2}, "on_each_pair's_order": {"agree": 8, "disagree": 0, "too_close_to_tell": 2}, "mean_difference": 0.044, "mean_absolute_difference_as_percent_of_the_mean_size": 43.1, "mean_absolute_difference_in_changes_between_members_as_percent_of_their_mean_size": 33.8}, "RPBE against r²SCAN+rVV10": {"on_each_member's_sign": {"agree": 2, "disagree": 0, "too_close_to_tell": 3}, "on_each_pair's_order": {"agree": 9, "disagree": 0, "too_close_to_tell": 1}, "mean_difference": 0.056, "mean_absolute_difference_as_percent_of_the_mean_size": 54.9, "mean_absolute_difference_in_changes_between_members_as_percent_of_their_mean_size": 26.8}}}]}